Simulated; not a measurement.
{"property": "core-level binding energies and their shifts (XPS)", "surface": "bare RuAl(110)", "species": "SiMe2Cl2 (dichlorodimethylsilane), after a reaction on the surface. It is split into C2H6Si (bonded to the surface's Ru) and 2 × Cl (bonded to the surface's Al and Ru). Within the adsorbate 2 Si–Cl bonds opened.", "structure_from": "r²SCAN+rVV10 in our DFT code relaxed it, after a search with a learned potential. That search was for the whole adsorbate and met this product on the way, so other products may lie lower, and the barrier to it wasn't calculated. In that functional it lies at -2.71 eV from the clean slab and the free adsorbate.", "series": ["Core levels of the products of the adsorption of the methylchlorosilanes on bare RuAl(110), changing the number of Cl", "Core levels of the products of the adsorption of SiMe2Cl2 on bare silicides and aluminides, changing the compound"], "slab": "The slab was cut from the bulk crystal, with 4 atomic layers. The lowest 2 are held at the bulk's places. Here its cell has 32 Ru, 32 Al, Si, 2 C, 6 H and 2 Cl in all, on 1.00 nm², which makes 1.00 of the added species per nm².", "definition": "A binding energy is the energy that takes one electron out of that atom's core shell, with the other electrons relaxed and the nuclei held, as in the main line of an X-ray photoelectron spectrum (XPS). It counts from the Fermi level. For a shift from a gas, the clean face's work function is added. A shift is this line less the other, so that a positive one is a higher binding energy. Its initial-state part is the change in the depth of the shell's Kohn–Sham level without a hole, and its final-state part is the rest, which is negative where the hole is better screened. Satellites, multiplets and vibrations are left out.", "method": "Plane-wave PAW DFT in VASP 6.6.1, in r²SCAN, RPBE and PBEsol, all on that one structure, with a cutoff of 450 eV, real-space projectors, Gaussian smearing of 0.15 eV, a Γ-centred 3×3 mesh, and the Coulomb kernel cut off across the vacuum. The PAW files are Ru, Al_GW, Si_GW, C, H and Cl_GW. Each energy is the difference of two self-consistent total energies, with and without the hole (ΔSCF). The hole is spherical and has no spin, and the rest of the core is frozen. The runs have no spin. The electron goes to the Fermi level. Our own classical correction, for a charge and its mirror image with the calculated dipole, takes out the repulsion of the hole's periodic images. Charges are Bader's, from critic2, and count the hole's own. They're only a rough guide to a shift, since a hole makes its atom's basin swell, and the border between two atoms of one element moves easily. So a species' gain of Bader electrons overstates what the hole draws from the slab, most of all where its atom is bonded to the surface. A bond here is a distance within about 0.4 Å of the sum of two covalent radii. For H that is 0.3 Å, so a line's fragment may be named without an H that bridges to the surface.", "scale": "The calculation gives only differences, so each functional is made to match one measured line of each element, which no shift depends on: Si 2p3/2 at 107.1 eV in SiH4 gas (our estimate from the 107.3 eV that Ozaki et al., 2016 give for Si 2p, which we take for the doublet's centre); Cl 2p3/2 at 207.39 eV in HCl gas (as given by Beach, 1985); C 1s at 290.84 eV in CH4 gas (as given by Wang and Chong, 2025); Ru 3d5/2 at 280 eV from the Fermi level in ruthenium (as given by the X-Ray Data Booklet); Al 2p3/2 at 72.7 eV from the Fermi level in aluminium (as given by Preobrajenski et al., 2021).", "known_errors": "Our lab check was on faces of metals, clean and with atoms or small molecules. r²SCAN missed 19 measured shifts of the substrate's own top atoms by 0.07 eV on average, or 20% of their mean size (RPBE by 0.06 eV and PBEsol by 0.06 eV), and by 0.1 at most, and had the right sign in 15 of the 15 of 0.2 eV or more. It missed 34 binding energies by 0.20 eV on average, or 0.05% (RPBE by 0.26 eV and PBEsol by 0.27 eV), and by 0.7 at most. In a change of those from one species or surface to another it missed by 0.29 eV, or 23% of the changes' mean size. That met our own marks. It had no case like this one, with such a species on this sort of substrate, so these values' errors may be larger. The scale of Ru and Al is set in a metallic crystal, and carries over to other materials less well. On such scales r²SCAN's binding energies of gases were off from measurements by -0.1 to +0.1 eV for Sn, -1.2 to -0.3 eV for Ti, -1.1 to -0.3 eV for Cr, +0.3 to +0.4 eV for Fe and +0.2 to +0.9 eV for Co (at most 0.3%), and no other element was tested. A distance between such a line and another element's has that error too, and shifts between like compounds should be surer. On the molecules by which we chose the PAW files, r²SCAN's shifts differed on average from those of all-electron PySCF, whose whole core relaxes, by 0.18 eV for Si (7%; 6 molecules; 0.11 eV in the final-state part alone), 0.09 eV for Cl (3%; 7 molecules; 0.03 eV in the final-state part alone), 0.05 eV for C (1%; 10 molecules; 0.03 eV in the final-state part alone), 0.34 eV for Ru (5%; 3 molecules; 0.07 eV in the final-state part alone) and 0.15 eV for Al (6%; 6 molecules; 0.09 eV in the final-state part alone). In tests on Al, Cu or Ru, a line moved by 0.02 eV on average and 0.07 at most with the holes twice as far apart, at the same coverage (6 holes, in PBEsol); by 0.01 eV on average and 0.02 at most with a finer k-mesh (6 holes, in PBEsol); by 0.04 eV on average and 0.14 at most with a cutoff of 600 eV and exact projectors (6 holes, in r²SCAN). At the top of a tall species the holes' distance moved one by 0.11 eV. No thicker slab of a metal was tested. No shift of a surface species from a free molecule was checked against measurements, and such a one also has the error of the face's vacuum level. The lines are for this coverage, and include the field of the species in the other cells. In three PBEsol tests outside metals, a quarter of the coverage moved a line by 0.14 to 0.37 eV, or 14 to 27% of the species' change to the vacuum level. A line also depends on its structure: bonds 0.02 Å shorter moved one molecule's Hf 4f by 0.22 eV.", "substrate": {"about": "Its own lines are of a hole in a supercell of 128 atoms of the bulk crystal, at the slab's calculated lattice. The scales' crystals have lattices of their own, so even a pure metal's line can differ a little from the one that sets its scale.", "binding_energy_eV": {"Ru 3d5/2": {"r²SCAN": 278.67, "RPBE": 278.71, "PBEsol": 278.68}, "Al 2p3/2": {"r²SCAN": 71.62, "RPBE": 71.71, "PBEsol": 71.67}}, "clean_face's_work_function_eV": {"r²SCAN": 4.75, "RPBE": 4.58, "PBEsol": 4.8}, "work_function_with_the_species_in_r²SCAN_eV": 4.53}, "lines": [{"line": "Si 2p3/2", "atom": "Si1", "which_is": "Si in C2H6Si, bonded to 2 C, and to 2 Ru of the surface", "atoms_like_it_with_itself": 1, "bond_lengths_ang": {"C": [1.89, 1.89], "surface Ru": [2.39, 2.39]}, "height_over_the_clean_face's_outermost_heavy_atom_ang": 2.0, "binding_energy_eV": {"r²SCAN": 99.15, "RPBE": 99.24, "PBEsol": 99.32}, "shifts": [{"from": "free SiMe2Cl2's Si bonded to 2 C and 2 Cl", "eV": {"r²SCAN": -4.17, "RPBE": -4.07, "PBEsol": -3.87}, "initial-state_part_in_r²SCAN_eV": -1.1, "final-state_part_in_r²SCAN_eV": -3.07}], "in_r²SCAN": {"bader_charge_without_and_with_the_hole_e": [1.83, 0.76], "species'_gain_of_bader_electrons_with_the_hole": 1.41, "correction_for_the_hole's_images_already_included_eV": -0.01}}, {"line": "Cl 2p3/2", "atom": "Cl2", "which_is": "Cl, bonded to Al and 2 Ru of the surface", "atoms_like_it_with_itself": 2, "bond_lengths_ang": {"surface Al": [2.44], "surface Ru": [2.48, 2.5]}, "height_over_the_clean_face's_outermost_heavy_atom_ang": 2.0, "binding_energy_eV": {"r²SCAN": 198.83, "RPBE": 198.89, "PBEsol": 198.95}, "shifts": [{"from": "free SiMe2Cl2's Cl bonded to Si", "eV": {"r²SCAN": -2.24, "RPBE": -2.27, "PBEsol": -2.06}, "initial-state_part_in_r²SCAN_eV": 1.05, "final-state_part_in_r²SCAN_eV": -3.29}], "in_r²SCAN": {"bader_charge_without_and_with_the_hole_e": [-0.63, -0.11], "species'_gain_of_bader_electrons_with_the_hole": 0.55, "correction_for_the_hole's_images_already_included_eV": -0.01}}, {"line": "C 1s", "atom": "C3", "which_is": "C in C2H6Si, bonded to 3 H and Si", "atoms_like_it_with_itself": 2, "bond_lengths_ang": {"H": [1.09, 1.09, 1.09], "Si": [1.89]}, "height_over_the_clean_face's_outermost_heavy_atom_ang": 3.2, "binding_energy_eV": {"r²SCAN": 283.44, "RPBE": 283.51, "PBEsol": 283.51}, "shifts": [{"from": "free SiMe2Cl2's C bonded to 3 H and Si", "eV": {"r²SCAN": -2.34, "RPBE": -2.39, "PBEsol": -2.26}, "initial-state_part_in_r²SCAN_eV": -0.08, "final-state_part_in_r²SCAN_eV": -2.26}], "in_r²SCAN": {"bader_charge_without_and_with_the_hole_e": [-0.68, -1.38], "species'_gain_of_bader_electrons_with_the_hole": 0.68, "correction_for_the_hole's_images_already_included_eV": -0.09}}, {"line": "Ru 3d5/2", "atom": "Ru4", "which_is": "surface Ru bonded to 6 Al and 4 Ru, and to Si and Cl of the species", "atoms_like_it_with_itself": 2, "bond_lengths_ang": {"Al": [2.56, 2.6, 2.61, 2.66, 2.71, 2.71], "Ru": [2.84, 3.09, 3.09, 3.12], "species Si": [2.39], "species Cl": [2.5]}, "height_over_the_clean_face's_outermost_heavy_atom_ang": 0.2, "binding_energy_eV": {"r²SCAN": 278.95, "RPBE": 278.98, "PBEsol": 278.95}, "shifts": [{"from": "the substrate's own line", "eV": {"r²SCAN": 0.28, "RPBE": 0.27, "PBEsol": 0.27}, "initial-state_part_in_r²SCAN_eV": 0.28, "final-state_part_in_r²SCAN_eV": 0.0}], "in_r²SCAN": {"bader_charge_without_and_with_the_hole_e": [-1.59, -1.46], "correction_for_the_hole's_images_already_included_eV": 0.0}}, {"line": "Al 2p3/2", "atom": "Al5", "which_is": "surface Al bonded to 6 Ru and 3 Al, and to Cl of the species", "atoms_like_it_with_itself": 2, "bond_lengths_ang": {"Ru": [2.53, 2.54, 2.56, 2.56, 2.66, 2.66], "Al": [2.91, 2.97, 2.99], "species Cl": [2.44]}, "height_over_the_clean_face's_outermost_heavy_atom_ang": 0.0, "binding_energy_eV": {"r²SCAN": 72.23, "RPBE": 72.3, "PBEsol": 72.27}, "shifts": [{"from": "the substrate's own line", "eV": {"r²SCAN": 0.61, "RPBE": 0.59, "PBEsol": 0.6}, "initial-state_part_in_r²SCAN_eV": 0.75, "final-state_part_in_r²SCAN_eV": -0.14}], "in_r²SCAN": {"bader_charge_without_and_with_the_hole_e": [1.86, 0.54], "correction_for_the_hole's_images_already_included_eV": 0.0}}, {"line": "Ru 3d5/2", "atom": "Ru6", "which_is": "surface Ru bonded to 6 Al and 4 Ru, and to Cl of the species", "atoms_like_it_with_itself": 2, "bond_lengths_ang": {"Al": [2.52, 2.53, 2.58, 2.59, 2.61, 2.66], "Ru": [2.84, 2.94, 3.01, 3.14], "species Cl": [2.48]}, "height_over_the_clean_face's_outermost_heavy_atom_ang": 0.0, "binding_energy_eV": {"r²SCAN": 278.58, "RPBE": 278.62, "PBEsol": 278.61}, "shifts": [{"from": "the substrate's own line", "eV": {"r²SCAN": -0.09, "RPBE": -0.09, "PBEsol": -0.08}, "initial-state_part_in_r²SCAN_eV": 0.01, "final-state_part_in_r²SCAN_eV": -0.1}], "in_r²SCAN": {"bader_charge_without_and_with_the_hole_e": [-1.61, -1.48], "correction_for_the_hole's_images_already_included_eV": 0.0}}], "agreement_of_the_functionals": {"shifts_whose_sign_they_agree_on": 5, "shifts_whose_sign_they_disagree_on": 0, "other_shifts_within_0.1_eV_of_zero_in_one_or_more": 1, "their_mean_span": "0.11 eV, or 7% of the shifts' mean size"}, "clean_face's_top_atoms'_binding_energies_in_r²SCAN_eV": ["Ru bonded to 6 Al and 4 Ru, 0.0 Å deep: 278.53", "Al bonded to 6 Ru and 4 Al, 0.0 Å deep: 71.71", "Al bonded to 8 Ru and 6 Al, 2.1 Å deep: 71.68", "Ru bonded to 8 Al and 6 Ru, 2.1 Å deep: 278.81"], "structure": {"about": "In Å, with z along the outward normal. The atoms with lines are numbered, and the rest of the species and the slab's nearest atoms follow.", "cell_ang": [[11.907, 0.0, 0.0], [-5.954, 8.42, 0.0], [0.0, 0.0, 21.0]], "atoms": ["Si1 0.00 0.00 0.00", "Cl2 3.11 -0.78 -0.06", "C3 0.00 -1.46 1.20", "Ru4 -1.55 -0.03 -1.83", "Al5 -2.98 2.20 -2.03", "Ru6 -4.39 -0.06 -2.02", "H 0.72 -1.29 2.00", "H -0.99 -1.54 1.65", "H 0.22 -2.42 0.73", "C 0.00 1.47 1.19", "H -0.73 1.31 1.98", "H -0.20 2.43 0.71", "H 0.99 1.53 1.65", "Cl -3.11 0.77 -0.06", "Ru 1.54 0.02 -1.83", "Al 2.98 -2.21 -2.03", "Ru 4.38 0.05 -2.02", "Al -5.96 -2.02 -2.04", "Al -2.98 -0.02 -4.12", "Ru -4.53 4.20 -2.06", "Ru -1.43 4.21 -2.06", "Ru -1.50 2.09 -4.12", "Ru -4.46 2.09 -4.12", "Al -0.01 -2.07 -2.07", "Al -2.96 -2.21 -2.05", "Al -5.95 2.01 -2.04", "Al -5.95 -0.01 -4.10", "Al 0.00 2.05 -2.07", "Al 0.00 -0.01 -4.06", "Al -2.98 4.20 -4.13", "Ru -4.47 -2.11 -4.13", "Ru -1.48 -2.10 -4.12", "Al 2.95 2.19 -2.05"]}, "run_times": ["the ground state of a slab in VASP, in PBEsol and then RPBE and then r²SCAN (75 atoms): 772 s on 16 vCPUs (Intel Xeon).", "a core hole of a slab in VASP, in PBEsol and then RPBE and then r²SCAN, 6 runs (75 atoms): 858 to 1,284 s each on 16 vCPUs (AMD EPYC, Intel Xeon)."]}